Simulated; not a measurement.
{"formula": "Ba2SrIrO6", "space_group": "Fm-3m", "property": "infrared spectrum", "method": {"name": "PBEsol+U (U = 2.5 eV on Ir), from the harmonic vibrations at Γ and the Born charges", "program": "dft", "known_error": "In our tests of r²SCAN on 200 measured infrared and Raman lines of 41 crystals, half of the frequencies were within 1.6% and nine in ten within 7%, soft ones worst, but no intensity was compared with a measurement; none of those tests was in PBEsol+U."}, "notes": ["By symmetry, the optical modes are 7Ag + 5Bg, seen in Raman spectra alone; and 6Au + 9Bu, seen in infrared spectra alone.", "The lines are at their harmonic, transverse frequencies. Stability away from Γ wasn't calculated. Only some are described one by one, mostly the strongest. Intensities are areas, averaged over directions and for a mole of the formula as it's written. A relative one has the largest as 100, and is null where symmetry forbids the line. Brackets give the direction of the field that is absorbed. Only the main shares of the kinetic energy are given. A line with no motion named may still stretch bonds.", "The values leave out spin–orbit coupling.", "The remaining notes are on the crystal's structure and ground state.", "A real form can lie above another if it is made at high pressure or temperature. DFT can also misrank two forms, as r²SCAN puts rutile above anatase, and hcp Co above bcc.", "The magnetic orders were compared without spin–orbit coupling, which is strong on Ir, and can change which is lowest.", "r²SCAN can choose the wrong magnetic order, or give one to a crystal that really has none."], "caution": "Some of these results are doubtful; see the notes after them.", "values": {"infrared_active_lines": 15, "strongest_line_cm-1": 582, "its_intensity_km_per_mol": 1930, "total_intensity_km_per_mol": 9474, "highest_polar_longitudinal_frequency_cm-1": 682, "lines": [{"frequency_cm-1": 61, "symmetry": "Bg", "relative_intensity": null, "raman_active": true, "kinetic_energy": "O 81%, Ba 19%", "motion": "turns IrO₆ groups"}, {"frequency_cm-1": 182, "symmetry": "Bu (⊥ b)", "relative_intensity": 16, "raman_active": false, "kinetic_energy": "Sr 78%"}, {"frequency_cm-1": 192, "symmetry": "Bu (⊥ b)", "relative_intensity": 18, "raman_active": false, "kinetic_energy": "Sr 78%"}, {"frequency_cm-1": 317, "symmetry": "Au (∥ b)", "relative_intensity": 34, "raman_active": false, "kinetic_energy": "O 67%, Ir 32%", "motion": "bends IrO₆ groups"}, {"frequency_cm-1": 328, "symmetry": "Bu (⊥ b)", "relative_intensity": 37, "raman_active": false, "kinetic_energy": "O 70%, Ir 28%", "motion": "bends IrO₆ groups"}, {"frequency_cm-1": 337, "symmetry": "Bu (⊥ b)", "relative_intensity": 41, "raman_active": false, "kinetic_energy": "O 73%, Ir 25%", "motion": "bends IrO₆ groups"}, {"frequency_cm-1": 582, "symmetry": "Bu (⊥ b)", "relative_intensity": 100, "raman_active": false, "kinetic_energy": "O 92%", "motion": "stretches Ir–O antisymmetrically"}, {"frequency_cm-1": 584, "symmetry": "Au (∥ b)", "relative_intensity": 99, "raman_active": false, "kinetic_energy": "O 92%", "motion": "stretches Ir–O antisymmetrically"}, {"frequency_cm-1": 595, "symmetry": "Bu (⊥ b)", "relative_intensity": 92, "raman_active": false, "kinetic_energy": "O 93%", "motion": "stretches Ir–O antisymmetrically"}, {"frequency_cm-1": 740, "symmetry": "Ag", "relative_intensity": null, "raman_active": true, "kinetic_energy": "O 100%", "motion": "stretches Ir–O symmetrically"}], "all_absorbing_lines_cm-1": [92, 99, 112, 181, 182, 192, 230, 259, 284, 317, 328, 337, 582, 584, 595], "their_relative_intensities": [14, 13, 9, 16, 16, 18, 1, 0, 0, 34, 37, 41, 100, 99, 92]}, "structure": {"cell": {"a": 8.567}, "sites": [["Ba", "8c", 0.25, 0.25, 0.25], ["Sr", "4a", 0, 0, 0], ["Ir", "4b", 0.5, 0.5, 0.5], ["O", "24e", 0.2758, 0, 0]], "relaxed_in": "r²SCAN", "starting_structure": "a measured one from the Crystallography Open Database"}, "ground_state": {"method": "r²SCAN", "program": "dft", "energy_above_hull_meV_per_atom": 10, "magnetic_order": "antiferromagnetic", "kind_of_order_is_decided_in_this_method": false}, "notes_on_the_results": {"notes": ["Perturbation theory here doesn't take r²SCAN with spin, so the crystal was relaxed again in PBEsol+U, with a U of 2.5 eV on Ir. These results are for that crystal, and the structure that is given is the one from which it began. The new cell is 2.4% smaller, with the space group C2/m, and its gap on the k-mesh is 0.57 eV. Any axes, sites and symmetries in these results are that group's.", "The second strongest line, at 584 cm⁻¹, is 99% as strong as the strongest, so a small error could make them change places.", "The Born charges, as means over directions and each element's atoms, are 2.75 for Ba, 3.57 for Sr, 5.91 for Ir and −2.50 for O. A flat surface's strongest phonon polariton, at which the permittivity is −1, lies at 662 cm⁻¹.", "In PBEsol+U the crystal relaxed again into space group C2/m. So the given structure's own values may differ.", "The remaining notes are on the crystal's structure and ground state.", "The crystal's relaxation began in space group R-3m with 10 atoms in the primitive cell, and ended within 0.03 Å of the higher symmetry of space group Fm-3m.", "The crystal lies 10 meV per atom above another structure of this formula, one from our own calculations in space group C2/m.", "The magnetic order is undecided, since the states that were compared may fill their orbitals differently.", "Without a U, the gap in r²SCAN of a compound with moments on an open d shell can be several times too narrow."]}, "run_times": {"this_property": ["PBEsol+U single point, 6 runs (20 atoms, 36 k-points, spin-polarised): 17 to 33 s each on 4 vCPUs (AMD EPYC), summing to 2.9 min.", "PBEsol+U single point, 2 runs (20 atoms, spin-polarised): 15 s (120 k-points) and 17 s (144 k-points) on 16 vCPUs (AMD EPYC).", "PBEsol+U search for the lowest filling of the orbitals (20 atoms, 8 k-points, spin-polarised, light settings): 5 s on 4 vCPUs (AMD EPYC).", "PBEsol+U relaxation (20 atoms, 75 k-points, spin-polarised, 18 steps): 3.2 min on 16 vCPUs (AMD EPYC).", "PBEsol+U single point with band energies, 3 runs (20 atoms, 120 k-points, spin-polarised): from 21 s (bands at 10 k-points) to 37 s (bands at 43 k-points) on 16 vCPUs, summing to 84 s.", "PBEsol+U DFPT Γ-point phonons, permittivity and Born charges with their ground state (20 atoms, 120 k-points, 240-point k-mesh for the field's response in a reduced basis, spin-polarised): 59 min on 16 vCPUs (AMD EPYC).", "Together these used 17 vCPU-hours."]}}